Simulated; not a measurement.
{"formula": "Co(H2PO2)Cl·H2O", "space_group": "Pbca", "property": "magnetic ground state among collinear orders", "method": {"name": "r²SCAN+U+rVV10 (U = 2.3 eV on Co)", "program": "dft", "known_error": "On oxides and halides with a U in our tests, it told rightly whether a magnet has a net moment or is an antiferromagnet in 158 of 184, missed measured ordered moments by 0.3 μB on average, and gave an order to 10 of 11 that really have none. Its competing phases and elements may have used any of our builds. Put on one zero, their energies agreed within 0.13 meV per atom in nine of ten, but about one magnetic run in fifty ended in another state."}, "notes": ["The moments are spins alone, and a site's is that within a sphere whose radius is about 0.4 of its atom's shortest bond.", "A label such as O1 counts that element's sites, in the structure's order.", "In our tests on oxides, the gap in r²SCAN with a U missed measured ones by 0.5 eV on average, and was about as often too wide as too narrow."], "caution": "Some of these results are doubtful; see the notes after them.", "structure": {"cell": {"a": 7.392, "b": 12.852, "c": 9.408}, "sites": [["Co", "8c", 0.1164, 0, 0.145], ["H", "8c", 0.0707, 0.5885, 0.0775], ["H", "8c", 0.1364, 0.7154, 0.284], ["H", "8c", 0.1989, 0.5902, 0.9407], ["H", "8c", 0.202, 0.2265, 0.4854], ["P", "8c", 0.2262, 0.656, 0.387], ["O", "8c", 0.0835, 0.5891, 0.4619], ["O", "8c", 0.118, 0.0958, 0.3205], ["O", "8c", 0.1965, 0.594, 0.0438], ["Cl", "8c", 0.1235, 0.1042, 0.7355]], "relaxed_in": "r²SCAN+U+rVV10 (U = 2.3 eV on Co)", "starting_structure": "a measured one from the Crystallography Open Database"}, "values": {"magnetic_order": "antiferromagnetic", "kind_of_order_is_decided_in_this_method": true, "net_moment_μB_per_formula_unit": 0.0, "site_moments_μB": {"Co": [2.61, -2.61], "O1": [0.05, -0.05]}, "list_of_orders": [{"order": "the ground state's order (spins opposed in none of the Co–Co pairs at 3.22 Å, all at 4.19 Å and all at 6.72 Å)", "energy_meV_per_magnetic_atom": -3.1}, {"order": "spins opposed in none of the Co–Co pairs at 3.22 Å, all at 4.19 Å and half at 6.72 Å", "energy_meV_per_magnetic_atom": -3.0}, {"order": "spins opposed in none of the Co–Co pairs at 3.22 Å, all at 4.19 Å and none at 6.72 Å", "energy_meV_per_magnetic_atom": -3.0}, {"order": "spins opposed in half of the Co–Co pairs at 3.22 Å, all at 4.19 Å and half at 6.72 Å", "energy_meV_per_magnetic_atom": -2.4}, {"order": "spins opposed in all of the Co–Co pairs at 3.22 Å, all at 4.19 Å and none at 6.72 Å", "energy_meV_per_magnetic_atom": -1.9}, {"order": "parallel spins", "energy_meV_per_magnetic_atom": 0}]}, "ground_state": {"method": "r²SCAN+U+rVV10", "program": "dft", "energy_above_hull_meV_per_atom": 15}, "notes_on_the_results": {"notes": ["By their coarse meshes of k-points, the list's energies can be several meV off.", "The lowest calculated mixture of competing phases rests on the fitted energy of Co, with which that metal's compounds are usually off by 0.1 eV for each of its atoms, and seldom by over 0.3. Alloys and other metal-rich compounds of Co are left out in r²SCAN+U+rVV10, and one of them might lower the mixture.", "Spins are parallel out to 3.23 Å, and opposed in all of the Co–Co pairs at 4.19 Å and in all at 5.10 Å. The spins form alternating (101) layers, 1.5 Å apart.", "This is the lowest state found from 34 collinear starts. The list's distances and energies, per Co, are from rougher runs with fewer k-points, on the structure relaxed from parallel spins. With the two compared states relaxed and with the full k-points, this state lies 3.1 meV per Co below parallel spins. The list leaves out further states, from −2.1 up.", "The electrons with a U may settle in several states, and this is the lowest that a search found in this cell."]}}